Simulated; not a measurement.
{"material": "amorphous SiO₂/largely crystalline HfO₂ with an oxide layer of Li, at 10.9×10¹⁴ cations/cm²", "family": "thinner and thicker dipole layers between amorphous silica and largely crystalline hafnia", "design": {"dopant": "Li", "codopant": null, "share": 50, "cations": 12}, "added_cations_1e14_per_cm2": {"Li": 10.88}, "method": "Learned potentials made this structure. NEP89 quenched the two films, and PET-MAD relaxed them, and then, with every mass set to 25 u, melted the middle of the stack at 5000 K, held it at 3200 K for 4.5 ps, cooled it to 1400 K in 9 ps and then to 100 K, and relaxed it. r²SCAN at 500 eV (PAW, Γ point, dipole correction) then relaxed it for up to 12 steps, towards 0.12 eV/Å. Atoms tagged 0 stayed where the potentials put them, and those tagged 2 moved as one body. The undoped stacks' and crystalline oxides' values were calculated beforehand in the DFT code, with the same PAW files. A threshold shift is the vacuum step of a blank, which is the same stack with a layer of HfO₂, less this stack's. The blank's layer has as many cations as this one. What HSE06 adds to the blank is taken from a blank with eight. No cell was tested for whether bonds still join the silica to the hafnia.", "check_against_measurements": "At this dose the method failed its check. With La, Al and Y, mean shifts from the blank were 0.37 V off, where predicting no shift gives 0.29, though the three came out in the measured order. From the stack with no layer, which wasn't the check's zero, they were 0.20 V off. The measured values were interpolated or scaled from other doses, and the other elements and quantities are unchecked at this one. No measured shift was compared for Li.", "limits": "There is no silicon channel, gate metal or fixed charge, and the layer was put at the interface by hand. The potentials have no explicit long-range electrostatics. PET-MAD's energies favour large dipoles more than r²SCAN's do, so it probably exaggerates differences between layers. The slab's free faces can set its gap. The melt's height is fixed by an assumed volume for each oxide, which the added thickness mostly repeats.", "note": "This is one small glass. Its step scatters from glass to glass by 0.6 to 1.2 V, depending on the layer, so only the mean of many is a prediction. A state's shares are as the DFT code divides it among the atoms, and another division would give other shares.", "zero_of_the_shifts": "The blank only adds HfO₂ to HfO₂, which should shift nothing, yet its vacuum step lies 0.41 ± 0.05 V from that of the stack with no layer, for an unknown cause. So the zero of these shifts is unsure by about that much, and those from the blank were mostly more negative than the measured ones.", "threshold_shift_of_all_cells_V": {"mean": -1.073, "standard_error": 0.085, "cells": 125, "mean_from_the_stack_with_no_layer": -0.671}, "r2SCAN": {"vacuum_step_hafnia_less_silica_eV": -0.214, "slab_gap_eV": 4.416, "highest_filled_state_shares": {"Si": 0.0, "O": 0.94, "Hf": 0.05, "Li": 0.01}, "lowest_empty_state_shares": {"Si": 0.14, "O": 0.55, "Hf": 0.29, "Li": 0.02}, "threshold_shift_V": -1.638, "largest_force_left_eV_per_angstrom": 0.095, "dopants": {"Li": {"effective_coordination_number": 3.03, "oxygen_bond_angstrom": 1.935, "share_of_its_oxygens_on_Si": 0.68, "share_of_its_oxygens_on_Hf": 0.5}}, "Si_O_Si_bridges": 40, "oxygens_on_one_Si": 16, "O_O_bonds": 0}, "structure_from_the_learned_potentials": {"cell_angstrom": [10.5, 10.5, 28.0], "elements": "Si O O O O O O Si O Si O O Si O Si Si O O O O O O O Si O Si Si Si O Si O O Si O Si O O O Si Si O O O O O O Si Si O O O O O O Si Si O O O O O Si Si O O O O Si O Si O Si Hf O O Hf O O Hf Hf Hf O O Hf O O Hf O O O O O O Hf Hf O O Hf O O O O O O O O Hf O O Hf O O Hf Hf O O Hf O O O O O O Hf O Hf O O O Hf O O O Hf Hf Hf Hf O O O O O Hf Hf Li Li Li Li O Li O Li Li Li Li O O Li Li Li O O", "tags": "111010101010111010011001010101100011111010010110000111001101001101000001211112221112221121212212111211121112221221221211222121111212212121212222111111111111111111", "positions_angstrom": [[8.432, 3.272, 11.815], [3.818, 8.23, 11.142], [10.166, 7.352, 12.709], [4.388, 4.452, 6.173], [3.605, 6.215, 9.422], [7.135, 4.186, 6.106], [10.349, 4.898, 9.99], [8.097, 5.47, 6.481], [5.216, 0.444, 12.318], [2.338, 1.19, 5.917], [6.19, 1.22, 9.927], [5.652, 2.505, 7.55], [5.191, 6.223, 9.059], [8.427, 6.453, 10.41], [8.823, 7.427, 13.647], [0.326, 8.301, 8.542], [6.766, 7.441, 16.842], [5.387, 7.601, 8.15], [7.51, 8.94, 7.084], [6.91, 8.777, 10.567], [4.241, 2.962, 14.578], [2.685, 3.723, 7.885], [7.8, 0.941, 7.674], [0.556, 3.534, 10.549], [9.202, 10.196, 5.528], [5.891, 1.68, 11.481], [0.176, 9.542, 5.86], [4.676, 4.55, 14.61], [9.549, 5.746, 5.78], [3.128, 2.592, 11.343], [3.211, 8.02, 16.319], [5.148, 8.707, 5.889], [6.307, 1.23, 8.322], [0.181, 9.492, 7.474], [2.768, 7.425, 10.285], [1.679, 6.674, 11.325], [9.71, 8.472, 9.614], [5.936, 6.291, 10.537], [8.766, 5.089, 9.619], [5.132, 10.328, 6.145], [2.54, 1.84, 12.6], [1.743, 5.409, 5.945], [5.978, 4.854, 8.387], [7.503, 7.29, 12.636], [0.517, 6.892, 7.752], [3.218, 1.862, 9.856], [1.233, 6.796, 12.891], [0.481, 6.482, 6.178], [0.49, 7.967, 5.392], [2.345, 2.781, 5.46], [3.814, 0.568, 5.6], [4.963, 5.448, 13.347], [1.824, 8.307, 9.294], [10.011, 2.83, 11.589], [2.765, 4.144, 6.315], [6.256, 7.944, 6.82], [7.97, 3.858, 10.321], [5.252, 8.874, 13.97], [8.501, 5.274, 8.057], [4.779, 2.926, 11.503], [6.557, 0.323, 5.482], [7.849, 10.387, 6.413], [7.172, 7.295, 11.025], [2.072, 3.84, 11.113], [1.267, 0.123, 5.288], [0.791, 2.553, 9.29], [5.297, 0.058, 7.771], [2.272, 2.344, 8.63], [1.971, 1.234, 7.501], [5.749, 4.013, 6.996], [7.004, 6.656, 6.201], [4.952, 10.438, 13.954], [10.108, 2.216, 22.277], [1.12, 5.504, 13.864], [8.711, 9.284, 17.456], [6.72, 5.727, 18.317], [7.366, 0.546, 19.077], [3.71, 3.965, 22.704], [2.267, 7.464, 21.182], [4.858, 5.713, 22.27], [8.443, 2.236, 18.482], [3.524, 5.192, 15.588], [0.248, 7.569, 15.81], [10.106, 5.715, 22.286], [6.108, 5.714, 20.685], [6.15, 0.463, 22.651], [8.873, 7.391, 16.544], [10.054, 0.884, 18.595], [8.958, 7.467, 22.712], [1.517, 5.437, 17.217], [8.961, 0.472, 22.712], [2.418, 0.51, 19.069], [8.959, 3.964, 22.707], [4.856, 9.211, 22.276], [6.823, 9.19, 18.363], [0.857, 9.209, 20.7], [8.608, 8.784, 14.48], [2.264, 1.731, 14.614], [5.024, 9.591, 17.757], [0.901, 3.967, 22.65], [4.807, 5.397, 18.083], [6.07, 0.757, 14.787], [8.74, 5.591, 17.507], [3.385, 9.212, 20.888], [8.675, 6.248, 14.738], [2.218, 7.757, 13.742], [0.099, 5.467, 18.589], [8.637, 2.217, 20.888], [0.901, 0.466, 22.65], [7.523, 7.466, 21.179], [7.39, 3.908, 19.063], [3.709, 7.464, 22.703], [10.108, 9.215, 22.287], [3.386, 4.222, 17.443], [8.636, 9.218, 20.901], [3.382, 5.714, 20.887], [3.059, 9.106, 18.007], [0.864, 2.214, 20.695], [2.247, 3.764, 19.064], [2.258, 7.73, 19.094], [0.856, 5.718, 20.698], [3.388, 2.213, 20.894], [6.15, 3.97, 22.651], [1.228, 2.05, 18.408], [3.71, 0.462, 22.707], [0.003, 9.346, 18.623], [0.762, 0.611, 14.714], [2.04, 2.546, 16.606], [10.128, 3.459, 18.486], [7.524, 0.467, 21.184], [7.305, 7.433, 19.194], [8.635, 5.717, 20.897], [6.149, 7.46, 22.646], [5.922, 2.37, 15.956], [7.521, 3.967, 21.178], [1.95, 6.659, 15.577], [4.856, 2.214, 22.283], [1.278, 9.686, 17.225], [6.11, 2.22, 20.7], [4.694, 2.615, 17.491], [0.9, 7.466, 22.66], [6.11, 9.21, 20.693], [2.272, 3.963, 21.178], [2.273, 0.463, 21.18], [9.661, 10.273, 15.034], [5.268, 4.867, 11.698], [4.878, 1.921, 19.26], [7.181, 5.216, 14.105], [3.503, 0.196, 14.653], [10.176, 7.164, 10.806], [8.349, 4.281, 13.008], [5.137, 9.416, 10.799], [1.828, 9.462, 15.067], [4.085, 7.718, 12.986], [9.799, 4.821, 14.057], [7.338, 2.064, 12.068], [10.08, 7.4, 18.494], [5.146, 8.123, 15.866], [8.185, 9.367, 9.376], [7.015, 9.069, 13.497], [6.096, 4.344, 15.469], [7.736, 2.186, 16.689]]}, "structure_after_r2SCAN": {"cell_angstrom": [10.5, 10.5, 28.0], "elements": "Si O O O O O O Si O Si O O Si O Si Si O O O O O O O Si O Si Si Si O Si O O Si O Si O O O Si Si O O O O O O Si Si O O O O O O Si Si O O O O O Si Si O O O O Si O Si O Si Hf O O Hf O O Hf Hf Hf O O Hf O O Hf O O O O O O Hf Hf O O Hf O O O O O O O O Hf O O Hf O O Hf Hf O O Hf O O O O O O Hf O Hf O O O Hf O O O Hf Hf Hf Hf O O O O O Hf Hf Li Li Li Li O Li O Li Li Li Li O O Li Li Li O O", "tags": "111010101010111010011001010101100011111010010110000111001101001101000001211112221112221121212212111211121112221221221211222121111212212121212222111111111111111111", "positions_angstrom": [[8.476, 3.312, 11.796], [3.882, 8.254, 11.042], [10.297, 7.418, 12.639], [4.388, 4.452, 6.173], [3.634, 6.194, 9.399], [7.135, 4.186, 6.106], [10.376, 4.899, 9.973], [8.097, 5.47, 6.481], [5.258, 0.484, 12.268], [2.338, 1.19, 5.917], [6.247, 1.234, 9.921], [5.652, 2.505, 7.55], [5.218, 6.232, 9.06], [8.468, 6.46, 10.391], [8.969, 7.535, 13.582], [0.326, 8.301, 8.542], [7.037, 7.492, 16.752], [5.387, 7.601, 8.15], [7.51, 8.94, 7.084], [6.957, 8.807, 10.498], [4.451, 2.996, 14.421], [2.685, 3.723, 7.885], [7.8, 0.941, 7.674], [0.584, 3.537, 10.536], [9.202, 10.196, 5.528], [5.931, 1.724, 11.463], [0.176, 9.542, 5.86], [4.863, 4.586, 14.441], [9.549, 5.746, 5.78], [3.175, 2.613, 11.299], [3.453, 8.059, 16.181], [5.148, 8.707, 5.889], [6.307, 1.23, 8.322], [0.181, 9.492, 7.474], [2.812, 7.44, 10.222], [1.744, 6.677, 11.252], [9.746, 8.477, 9.644], [5.993, 6.332, 10.512], [8.792, 5.094, 9.612], [5.132, 10.328, 6.145], [2.608, 1.862, 12.556], [1.743, 5.409, 5.945], [5.978, 4.854, 8.387], [7.623, 7.391, 12.596], [0.517, 6.892, 7.752], [3.247, 1.863, 9.824], [1.35, 6.831, 12.828], [0.481, 6.482, 6.178], [0.49, 7.967, 5.392], [2.345, 2.781, 5.46], [3.814, 0.568, 5.6], [5.088, 5.516, 13.183], [1.854, 8.312, 9.232], [10.04, 2.828, 11.567], [2.765, 4.144, 6.315], [6.256, 7.944, 6.82], [7.998, 3.855, 10.292], [5.404, 8.898, 13.877], [8.501, 5.274, 8.057], [4.821, 2.966, 11.428], [6.557, 0.323, 5.482], [7.849, 10.387, 6.413], [7.236, 7.341, 10.995], [2.108, 3.849, 11.062], [1.267, 0.123, 5.288], [0.794, 2.543, 9.284], [5.297, 0.058, 7.771], [2.272, 2.344, 8.63], [1.971, 1.234, 7.501], [5.749, 4.013, 6.996], [7.004, 6.656, 6.201], [5.068, 10.455, 13.898], [10.517, 2.266, 22.13], [1.241, 5.537, 13.794], [9.012, 9.354, 17.323], [7.042, 5.779, 18.245], [7.707, 0.606, 18.924], [4.119, 4.014, 22.557], [2.676, 7.513, 21.035], [5.267, 5.763, 22.123], [8.763, 2.299, 18.295], [3.747, 5.24, 15.446], [0.482, 7.646, 15.691], [10.515, 5.765, 22.138], [6.517, 5.764, 20.538], [6.559, 0.512, 22.504], [9.14, 7.431, 16.48], [10.366, 0.958, 18.468], [9.367, 7.516, 22.565], [1.809, 5.499, 17.123], [9.37, 0.522, 22.565], [2.762, 0.561, 18.921], [9.368, 4.013, 22.56], [5.265, 9.26, 22.128], [7.119, 9.25, 18.251], [1.266, 9.258, 20.553], [8.799, 8.901, 14.394], [2.43, 1.777, 14.58], [5.319, 9.623, 17.64], [1.31, 4.016, 22.503], [5.148, 5.422, 17.933], [6.227, 0.761, 14.69], [9.048, 5.637, 17.42], [3.794, 9.262, 20.741], [8.834, 6.348, 14.662], [2.383, 7.783, 13.624], [0.418, 5.526, 18.506], [9.046, 2.266, 20.741], [1.31, 0.515, 22.503], [7.932, 7.515, 21.031], [7.727, 3.946, 18.929], [4.118, 7.513, 22.556], [10.517, 9.264, 22.14], [3.696, 4.281, 17.301], [9.045, 9.267, 20.754], [3.791, 5.763, 20.74], [3.355, 9.147, 17.871], [1.273, 2.264, 20.548], [2.618, 3.813, 18.937], [2.696, 7.722, 18.966], [1.265, 5.768, 20.551], [3.797, 2.262, 20.746], [6.559, 4.02, 22.503], [1.554, 2.11, 18.317], [4.119, 0.511, 22.559], [0.262, 9.419, 18.535], [0.912, 0.703, 14.75], [2.345, 2.629, 16.516], [10.453, 3.521, 18.353], [7.933, 0.516, 21.037], [7.7, 7.504, 19.056], [9.044, 5.766, 20.75], [6.558, 7.51, 22.499], [6.213, 2.453, 15.766], [7.93, 4.016, 21.031], [2.171, 6.708, 15.481], [5.265, 2.263, 22.136], [1.537, 9.699, 17.146], [6.519, 2.27, 20.553], [5.032, 2.678, 17.312], [1.309, 7.515, 22.513], [6.52, 9.259, 20.546], [2.681, 4.013, 21.03], [2.682, 0.512, 21.032], [9.835, 10.315, 15.185], [5.332, 4.868, 11.567], [5.275, 2.005, 19.093], [7.291, 5.43, 13.934], [3.632, 0.215, 14.602], [10.253, 7.119, 10.783], [8.444, 4.387, 12.927], [5.191, 9.457, 10.757], [1.975, 9.506, 14.988], [4.236, 7.722, 12.888], [9.895, 4.888, 14.032], [7.362, 2.131, 12.077], [10.406, 7.456, 18.397], [5.396, 8.13, 15.78], [8.293, 9.496, 9.471], [7.187, 9.21, 13.529], [6.313, 4.415, 15.245], [8.036, 2.265, 16.504]]}, "run_times": ["melt and quench of 2 cells with the learned potential PET-MAD, 64 runs (162 atoms): 2,382 to 5,534 s each on 4 vCPUs (AMD EPYC, Intel Xeon).", "r²SCAN relaxation, 125 runs (162 atoms): 84 to 815 s each on 16 vCPUs (AMD EPYC, Intel Xeon).", "HSE06 single point, 4 runs (162 atoms): 413 to 590 s each on 16 vCPUs (AMD EPYC)."]}